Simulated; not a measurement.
{"formula": "RuRh2Pt", "space_group": "R-3m", "property": "optical response and colour of a metal", "method": {"name": "r²SCAN", "program": "dft", "known_error": "In our tests on 21 metals, its reflectance near 633 nm missed the measured one by 4 percentage points in the median, but by 19 to 28 in copper, TiN and AuAl₂, and in an earlier test by 38 in VN."}, "notes": ["The spectrum is that of independent particles, without local fields or spin–orbit coupling. The free electrons' damping isn't calculated, but taken as 0.1 eV. The transitions between bands are smeared by 0.1 eV, and their lifetimes, which would smooth peaks and dips, are left out.", "A reflectance is a flat surface's at normal incidence, and the colour is that of its mirror reflection in daylight. They and ε are means over polarisations. The film is free-standing and has that mean ε, and the sunlight is AM1.5G. The sphere is far smaller than the wavelength, and a value for a range is a mean over photon energy.", "The lowest plasmon is taken as the first energy at which ε₁ rises through zero with an ε₂ under 2, or under 5 if that zero is sharp."], "structure": {"cell": {"a": 2.701, "c": 26.716}, "sites": [["Ru", "3a", 0, 0, 0], ["Rh", "6c", 0, 0, 0.2537], ["Pt", "3b", 0, 0, 0.5]], "relaxed_in": "r²SCAN", "starting_structure": "a calculated one from the Alexandria database"}, "values": {"unscreened_plasma_energy_of_free_electrons_eV": 8.16, "least_unscreened_plasma_energy_over_polarisations_eV": 6.29, "polarisation_of_plasmon_and_onset": "across c", "lowest_plasmon_eV": null, "interband_onset_eV": null, "reflectance_percent": {"450 nm": 75, "550 nm": 79, "633 nm": 81, "650 nm": 81}, "permittivity_at_633_nm": {"ε1": -34, "ε2": 33}, "interband_ε2": {"0.5 eV": 180, "0.75 eV": 126, "1 eV": 110, "1.25 eV": 68, "1.5 eV": 46, "2 eV": 31, "3 eV": 17, "5 eV": 4.3}, "plasmonic_quality_−ε1/ε2_at_633_nm": 1.0, "colour_CIELAB": {"L*": 91, "a*": 0, "b*": 3, "C*": 3}, "sunlight_absorbed_by_an_opaque_piece_percent": 17, "daylight_through_a_10_nm_film_percent": 10, "width_of_hyperbolic_range_eV": 0.0, "absorption_of_a_small_sphere_in_water_um2_per_um3": {"400 to 700 nm": 6.7, "700 to 1350 nm": 1.3}, "mean_interband_ε2_from_800_to_2500_nm": 101}, "ground_state": {"method": "r²SCAN", "program": "dft", "energy_above_hull_meV_per_atom": 16, "magnetic_order": "none"}, "notes_on_the_results": {"notes": ["The free electrons' plasma energy is 8.16 eV (8.9 across c and 6.3 along c). The plasmon is given for light polarised across c, where the crystal conducts best. That polarisation's ε₁ first rises through zero at 9.00 eV, but with an ε₂ of 2.2 that is too damped to count as a plasmon. With such a loss a zero counts only if its width is under a fifth of its energy, and this one's width is 3.11 eV. That polarisation has no plasmon up to 24 eV.", "For light polarised across c, the ε₂ of the transitions between bands is already over 1 at 0.3 eV, the lowest energy that is looked at, so no onset is given.", "At 633 nm, depending on the polarisation, it reflects 80% across c and 83% along c, a contrast of 3 points.", "The absorption of a small sphere of it in water has no strong, clear peak between 0.5 and 5 eV, but rises to 73 μm² per μm³ by 5 eV. The sphere's plasmon needs ε₁ near −3.5 and a small ε₂.", "The remaining notes are on the crystal's structure and ground state.", "The crystal lies 16 meV per atom above another structure of this formula, one from our own calculations in space group P4/mmm."]}, "run_times": {"this_property": ["r²SCAN single point with independent-particle optics (4 atoms, 1,024 k-points, 77 bands, k·p interpolation between the k-points): 44 s on 4 vCPUs (Intel Xeon)."]}}